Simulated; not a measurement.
{"formula": "AgRhO2", "space_group": "R-3m", "property": "point defect", "of": {"defect": "Er on Ag's site"}, "method": {"name": "r²SCAN supercell at one k-point, searched from several starting structures in PBEsol, corrected for its size, and set against HSE06's band edges, with the 4f electrons of Er held in the core, as many as Er³⁺ has", "program": "VASP 6.6.1, with our DFT code for the band edges and the permittivity, and pydefect 0.10.1 for the correction", "known_error": "This sort of defect wasn't checked systematically, but donors' levels deeper than 0.1 eV were 0.4 eV from measured ones on average, and anion vacancies' 0.6 eV; any level at which the 4f shell of Er gains or loses an electron is missing, and so is any charge that needs one; formation energies were 0.5 eV off for Schottky and Frenkel pairs, nearly all in halides, and a like calculation of neutral oxygen vacancies was 0.8 eV off."}, "notes": ["Charges from +2 to 0 were calculated, in a supercell of 72 atoms whose images lie 9.9 Å apart. There, at one mean-value k-point, away from Γ, VASP relaxed nine defect structures with PBEsol, and then, with r²SCAN, the best at each charge that the defect held. A relaxation stops, often at its first step in the second functional, once it is predicted to gain under 4 meV more in the first or 8 meV in the second, and that gain is counted. One that runs out of steps may have up to 50 meV left. The size correction (after Kumagai and Oba) uses a static permittivity of 11.8 to 12.4 by axis.", "O₂ is taken as no richer than at 1000 K and 1 bar, and all else is at 0 K.", "Only the nearest neighbours are listed, so longer bonds may be left out.", "The remaining notes are on the crystal's structure and ground state.", "r²SCAN puts Cu's and Ag's filled d levels too high, so such a compound's gap is typically 0.8 to 1.5 eV too narrow, and can close."], "caution": "Some of these results are doubtful; see the notes after them.", "values": {"host_band_gap_eV": 2.11, "stable_charges": [2, 1, 0], "further_charges_may_be_stable": true, "transition_levels": [{"charges": "+2/+1", "above_valence_band_eV": 1.82, "below_conduction_band_eV": 0.29}, {"charges": "+1/0", "above_valence_band_eV": null, "below_conduction_band_eV": null}], "formation_energy_with_fermi_level_at_valence_band_top_eV": {"+2": 3.04, "+1": 4.86, "0": null}, "formation_energy_with_fermi_level_in_mid_gap_eV": 5.15, "growth_for_these_energies": {"favours_the_defect": "most", "chemical_potentials_from_elements_at_0_K_eV": {"Er": -8.32, "Ag": 0.0}, "in_equilibrium_with": ["elemental Ag", "solid Rh₂O₃ from the Materials Project", "solid ErRhO₃ from the Materials Project"]}, "unpaired_electrons_outside_4f_shells": {"+2": 0, "+1": 1}}, "structure": {"cell": {"a": 3.075, "c": 18.684}, "sites": [["Ag", "3a", 0, 0, 0], ["Rh", "3b", 0, 0, 0.5], ["O", "6c", 0, 0, 0.1126]], "relaxed_in": "r²SCAN", "starting_structure": "a calculated one from the Materials Project"}, "ground_state": {"method": "r²SCAN", "program": "our DFT code", "energy_above_hull_meV_per_atom": 0, "magnetic_order": "none"}, "notes_on_the_results": {"notes": ["Aligned by the mean electrostatic potential, HSE06's valence-band top lies 0.87 eV below r²SCAN's, and its conduction-band bottom 0.42 eV above r²SCAN's, whose gap is 0.82 eV with the supercell's settings. Unless it is said below, a deep level stays put while those edges move, so its depth changes by that edge's shift.", "The level (+1/0) isn't given: a further electron may well be held like the one before it, but this method can't show how deeply. It isn't known whether the defect can turn negative. At a charge of +1 the electron has a wide orbital made of the band's own states, so that electron's energy is counted from the conduction-band bottom, and moves with it from r²SCAN to HSE06.", "At a charge of +2, it has 2 O at 2.10 Å, where Ag had 2 O at 2.10 Å, and lies 0.5 Å off the site. At a charge of +1, with one unpaired electron, it has 2 O at 2.12 Å, where Ag had 2 O at 2.10 Å.", "The following capture's numbers are only for information, and aren't settled, since a carrier has a wide orbital, which so small a cell confines. At a charge of +1 the defect can capture a hole from the valence-band top, which frees 1.82 eV. The atoms then move, by 3.7 amu^½ Å in mass-weighted distance, and give 0.16 eV to phonons, so the emission peaks at 1.66 eV. Of that relaxation, 0.05 eV is the correction for the cell's size, mostly for the ions' polarisation beyond it. The motion and its forces are only those within the cell. By the forces that set off that motion, the phonons' mean energy is 35 meV, and so the Huang–Rhys factor is 4.7. That makes the band 0.18 eV wide at half its height in the cold, and 0.23 eV at 300 K. The two states' parabolas cross 4.2 eV up, which is the classical barrier to capture without light. Any error in HSE06's gap passes into these energies.", "The 4f electrons of Er are held in the core, so any band edge, level or trapping that they would bring is left out. This method has missed carriers that trap themselves on low-spin Co in its oxides, so it may miss one on Rh here, and a level near a band edge may in truth be deeper.", "These further numbers aren't settled. By r²SCAN's own states, at +2, +1 and 0, (+1/0) lies 0.01 eV inside the conduction band. A carrier in a wide orbital is counted from its band edge there, and moves with it from r²SCAN to HSE06. The energy of so spread an electron depends on the cell. At its one k-point, the perfect crystal's lowest empty level lies 0.32 eV above the conduction-band bottom.", "These numbers aren't settled, and are only for information. With the Fermi level at the valence-band top, the formation energy came out at 6.92 eV or less at a charge of 0. A bound isn't a run's energy, but that of the next charge with a weakly bound carrier added."]}, "run_times": {"this_property": ["Our DFT code, r²SCAN single point (4 atoms, 256 k-points): 4 s on 4 vCPUs (AMD EPYC).", "Our DFT code, HSE06 single point with band energies (4 atoms, 432 k-points, bands at 4 k-points): 52 s on 16 vCPUs (AMD EPYC).", "Our DFT code, r²SCAN single point with band energies (4 atoms, 432 k-points, bands at 4 k-points): 4 s on 4 vCPUs (AMD EPYC).", "Our DFT code, r²SCAN DFPT Γ-point phonons, permittivity and Born charges with their ground state (4 atoms, 400 k-points, further k-points of its own for the field's response): 33 s on 4 vCPUs (Intel Xeon).", "pydefect, finite-size charge corrections, 10 runs: 2 to 4 s each on 4 vCPUs, summing to 30 s.", "Its runs, timed or not, include those on the perfect crystal, and any on an element, but not those behind its hull of competing phases."]}}